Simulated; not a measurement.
{"formula": "Ni4PtGa3", "space_group": "Pmma", "property": "relaxed structure and formation energy", "method": {"name": "r²SCAN", "program": "dft", "known_error": "On alloys and other crystals with few anions or none in our tests, it missed measured formation enthalpies by 0.05 eV per atom and volumes by 1.5% on average. Its competing phases and elements may have used any of our builds. Put on one zero, their energies agreed within 0.13 meV per atom in nine of ten, but about one magnetic run in fifty ended in another state."}, "notes": ["A learned potential took the relaxation's first steps, and DFT finished it. No distortion of lower symmetry was looked for, except any that an order of spins or orbitals brings, so the crystal may be unstable against one.", "The values with spin–orbit coupling rest on a further run, with no atom moved. All the others leave it out.", "The hull is built from a list of measured and predicted phases of these elements, in the same method. Most of those were relaxed by a learned potential and then loosely by DFT, which in a few left the potential's cell as it was.", "In our tests the cohesive energies of 22 transition metals missed by 0.4 eV per atom on average, and a compound carries its elements' errors in proportion.", "The states at the Fermi level are averaged over about 0.1 eV.", "A label such as Ni1 counts that element's sites, in the structure's order.", "The formation energy is relative to ferromagnetic fcc Ni, fcc Pt and α-Ga.", "Our list of phases has no other structure of this formula, so none was compared."], "values": {"formation_energy_eV_per_atom": -0.339, "energy_above_hull_meV_per_atom": 88, "cohesive_energy_eV_per_atom": 4.44, "band_gap_eV": 0.0, "states_at_fermi_level_per_eV_per_atom": 0.55, "unenhanced_sommerfeld_coefficient_mJ_per_K2_per_mol_of_atoms": 1.29, "density_g_per_cm3": 10.82, "volume_Å3_per_atom": 12.26, "magnetic_order": "none", "formation_energy_with_spin_orbit_eV_per_atom": -0.334, "band_gap_with_spin_orbit_eV": 0.0, "states_at_fermi_level_with_spin_orbit_per_eV_per_atom": 0.56, "dimensions_of_bonding": 3, "is_polar": false, "nearest_neighbours_Å": {"Ni–Ga": 2.43, "Ni–Pt": 2.59}, "neighbours": {"Ni1": "6 Ga (2 at 2.50, 2 at 2.52 and 2 at 2.58 Å), 4 Ni (1 at 2.57, 2 at 2.63 and 1 at 2.83 Å) and 2 Pt at 2.59 Å [cuboctahedron]", "Ni2": "6 Ga at 2.43 to 2.63 Å, 2 Pt at 2.59 Å and 4 Ni (1 at 2.61, 2 at 2.63 and 1 at 2.79 Å) [anticuboctahedron]", "Pt": "8 Ni at 2.59 Å and 4 Ga (2 at 2.67 and 2 at 2.70 Å) [cuboctahedron]", "Ga1": "8 Ni (4 at 2.52 and 4 at 2.54 Å), 2 Ga at 2.70 Å and 2 Pt at 2.70 Å [cuboctahedron]", "Ga2": "8 Ni (2 at 2.52, 4 at 2.58 and 2 at 2.63 Å), 2 Pt at 2.67 Å and 2 Ga at 2.70 Å [anticuboctahedron]", "Ga3": "8 Ni (2 at 2.43, 4 at 2.50 and 2 at 2.63 Å) and 4 Ga at 2.70 Å [anticuboctahedron]"}, "lowest_mixture_of_other_formulas": [{"formula": "Ni2Ga", "space_group": "Pmma", "share_of_atoms": 0.75, "formation_energy_eV_per_atom": -0.333, "structure_is_by_analogy": true}, {"formula": "PtGa", "space_group": "P6_3/mmc", "share_of_atoms": 0.25, "formation_energy_eV_per_atom": -0.708, "structure_is_from": "Alexandria"}], "energy_above_that_mixture_meV_per_atom": 88}, "structure": {"cell": {"a": 8.386, "b": 5.398, "c": 4.333}, "sites": [["Ni", "4g", 0, 0.2624, 0], ["Ni", "4k", 0.25, 0.2587, 0.3649], ["Pt", "2c", 0, 0, 0.5], ["Ga", "2d", 0, 0.5, 0.5], ["Ga", "2e", 0.25, 0, 0.8805], ["Ga", "2f", 0.25, 0.5, 0.8913]], "relaxed_in": "r²SCAN", "before_relaxation": {"source": "a calculated one from the Alexandria database", "space_group": "Pmma", "cell": {"a": 8.477, "b": 5.47, "c": 4.391}, "sites": [["Ni", "4g", 0, 0.2619, 0], ["Ni", "4k", 0.25, 0.2582, 0.3642], ["Pt", "2c", 0, 0, 0.5], ["Ga", "2d", 0, 0.5, 0.5], ["Ga", "2e", 0.25, 0, 0.8793], ["Ga", "2f", 0.25, 0.5, 0.8917]]}}, "notes_on_the_results": {"notes": ["No lower state came from starting with parallel or opposed spins."]}, "run_times": {"relaxation_and_ground_state": ["The learned potential PET-OMat, first guess at the structure, which DFT may not use (16 atoms): 9 s on 4 vCPUs (AMD EPYC).", "r²SCAN single point, 3 runs (16 atoms): from 29 s (180 k-points, light settings) to 36 s (48 k-points, spin-polarised) on 4 vCPUs (Intel Xeon), summing to 94 s.", "r²SCAN single point, 9 runs: from 9 s (16 atoms, 180 k-points, spin-polarised, light settings) to 56 s (32 atoms, 90 k-points, spin-polarised, light settings) on 16 vCPUs (Intel Xeon), summing to 3.2 min.", "r²SCAN relaxation (16 atoms, 180 k-points, 6 steps): 17 s on 16 vCPUs (Intel Xeon).", "r²SCAN single point with band energies (16 atoms, 240 k-points, bands at 212 k-points): 38 s on 16 vCPUs (Intel Xeon).", "r²SCAN single point with density of states (16 atoms, 108 k-points, 864-point k-mesh for the density of states): 15 s on 16 vCPUs (Intel Xeon).", "r²SCAN+SOC single point with density of states (16 atoms, 108 k-points, 864-point k-mesh for the density of states): 74 s on 16 vCPUs (Intel Xeon).", "Together these used 97 vCPU-minutes."]}}